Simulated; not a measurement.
{"formula": "La2Rh4AuSn3", "space_group": "P-4m2", "property": "electric field gradients and quadrupole couplings", "method": {"name": "r²SCAN", "program": "dft", "known_error": "These runs use's own PAW data, which differ from the ground state's."}, "notes": ["The gradients are for atoms at rest. Vzz is the tensor's principal value of largest size. A coupling is the size of eQVzz/h, for the isotope's tabulated quadrupole moment Q (Stone, IAEA, INDC(NDS)-0833, 2021). A site's number counts its element's sites in the structure's order.", "Spin–orbit coupling is left out, which can move the gradients at and beside Au and Sn. In our tests it moved some heavy elements' by next to nothing, and Bi's in Bi₂Se₃ by over half."], "caution": "Some of these results are doubtful; see the notes after them.", "structure": {"cell": {"a": 4.383, "c": 11.17}, "sites": [["La", "2g", 0, 0.5, 0.2595], ["Rh", "1a", 0, 0, 0], ["Rh", "1b", 0.5, 0.5, 0], ["Rh", "2g", 0, 0.5, 0.6432], ["Au", "1c", 0.5, 0.5, 0.5], ["Sn", "1d", 0, 0, 0.5], ["Sn", "2g", 0, 0.5, 0.8745]], "relaxed_in": "r²SCAN", "starting_structure": "a calculated one from the Alexandria database"}, "values": {"sites": {"La": {"Vzz_1e21_V_per_m2": 4.6, "asymmetry": 0.5, "isotope": "139La", "quadrupole_coupling_size_MHz": 22.9, "highest_NQR_line_MHz": 4.79}, "Rh1": {"Vzz_1e21_V_per_m2": 2.62, "asymmetry": 0.0}, "Rh2": {"Vzz_1e21_V_per_m2": 2.7, "asymmetry": 0.0}, "Rh3": {"Vzz_1e21_V_per_m2": -4.33, "asymmetry": 0.08}, "Au": {"Vzz_1e21_V_per_m2": 1.73, "asymmetry": 0.0, "Vzz_axis": "along c", "isotope": "197Au", "quadrupole_coupling_size_MHz": 22.9, "highest_NQR_line_MHz": 11.4}, "Sn1": {"Vzz_1e21_V_per_m2": -14.4, "asymmetry": 0.0}, "Sn2": {"Vzz_1e21_V_per_m2": -8.16, "asymmetry": 0.11}}}, "ground_state": {"method": "r²SCAN", "program": "dft", "energy_above_hull_meV_per_atom": 65, "magnetic_order": "none"}, "notes_on_the_results": {"notes": ["By Löwdin's projections in the DFT code, Au's d orbitals hold 9.64 electrons, and dxy + dx²−y² − (dxz + dyz)/2 − dz² is −0.02, with z along the axis of Vzz. These counts move charge from anions to cations, so they compare only between sites with like neighbours, and to about 0.03 electron. A positive imbalance makes Vzz more positive, but uneven p orbitals, which aren't counted, often outweigh it.", "The gradient at Au is less sure than the known error says. Those of linear gold(I) were 11 to 38% too small, and those of square-planar gold(III) up to 1.9 mm/s off, most of all where the measured one is near zero.", "At La, Rh1, Rh2, Rh3, Sn1 and Sn2, a coarser mesh of k-points may change the gradient by up to a quarter, or by 0.04 × 10²¹ V/m² where it is small."]}, "run_times": {"this_property": ["r²SCAN single point with electric field gradients (10 atoms, 1,960 k-points): 6.5 min on 4 vCPUs (Intel Xeon).", "r²SCAN single point with electric field gradients on a coarser k-mesh as a check (10 atoms, 864 k-points): 90 s on 4 vCPUs (Intel Xeon).", "r²SCAN single point (10 atoms, 384 k-points): 51 s on 4 vCPUs (AMD EPYC).", "Together these used 36 vCPU-minutes."]}}